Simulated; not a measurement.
{"reaction": "Y(NCO)3 → Y(NCO)2 + NCO", "what": "Loss of NCO from tris(isocyanato)yttrium as a radical, in the gas", "ligands": {"NCO": "isocyanato"}, "about": "Each species is calculated as one uncharged molecule in vacuum, in its lowest form found, whatever its form in a real solid, liquid or vapour. Molecules are chosen to fill series, and some have never been made.", "series": ["Loss of NCO from M(NCO)3 as a radical, in the gas", "Loss of X from YX3 as a radical, in the gas", "Loss of NCO from Y(NCO)Z2 as a radical, in the gas"], "method": {"program": "The DFT code, in Gaussian basis sets, with all electrons and scalar relativity (X2C).", "structures": "Shapes, conformers and spins were searched with the learned potential OrbMol-v2. The lowest few of each spin were then relaxed in PBE0-D3(BJ), which also gave the harmonic vibrations. That used x2c-TZVPPall on C and H, and the energies' basis on other atoms.", "energies": "Single points on those structures, each with a search for lower electronic states, in x2c-TZVPPall (quadruple zeta from K on) with added diffuse functions, and with no counterpoise correction. Open shells are unrestricted, and so is a singlet where that lowers it. Each species has the spin that is lowest in ωB97M-V, which is the main method. ωB97M(2) is a double hybrid. Its second-order term can fail badly for a partly filled d shell, above all in the first row.", "CCSD(T)": "On restricted Hartree–Fock orbitals, in x2c-TZVPPall, plus MP2's change on going to x2c-QZVPPall with added diffuse functions. Hf to Hg instead have cc-pwCVTZ-PP and cc-pwCVQZ-PP, with core potentials. The valence is correlated, with any shells just under it, and the rest is frozen. It isn't extrapolated to a complete basis.", "thermal_terms": "An ideal gas at 1 bar, of rigid rotors with PBE0-D3(BJ)'s unscaled harmonic vibrations. The entropy of modes under about 100 cm⁻¹ is damped by Grimme's formula. Only one conformer counts, so entropies and free energies of floppy molecules are rough. All the methods share these terms, and the spin–orbit shift.", "charges_and_bond_orders": "Intrinsic charges and spin populations come from the DFT code's own form of intrinsic atomic orbitals, and bond orders are Wiberg–Mayer indices in similar orbitals.", "spin_orbit_coupling": "Its shift is that of self-consistent two-component PBE0, in a triple-zeta basis with spin–orbit core potentials on heavy atoms. A light degenerate radical has its first-order lowering instead, and a free F, Cl or Br atom has its hydride's shift plus that lowering (an atom's from the DFT code's built-in PBE atom)."}, "check_against_measurements": "This reaction counts as unchecked, as the check had too few cases like it. On 30 measured transition metals' bond enthalpies (nearly all to F, Cl or methyl, and none of them to Zr or Hf), ωB97M-V is off by a mean of 18 kJ/mol (4.8%), and passes the marks that were set beforehand.", "check_of_the_search": "Of 139 random reactions that were searched again, with 2.5 times the effort and other random starts, 0 of 263 species and 2 of 32 saddles came out over 4 kJ/mol lower. The largest fall in a barrier was 41 kJ/mol (13%). The reaction enthalpies moved by a mean of 0.1 kJ/mol (0.04%). That leaves out 1 whose repeat hadn't ended.", "products_less_reactants": {"enthalpy_at_298_K_kJ_per_mol": {"ωB97M-V": 515.0, "PBE0-D3(BJ)": 503.5, "r²SCAN-D4": 499.7, "ωB97M(2)": 509.2, "CCSD(T)": 513.5}, "agreement": "The 5 values agree on its sign. They span 15 kJ/mol, or 3% of ωB97M-V's.", "its_parts_kJ_per_mol": {"ωB97M-V electronic energy": 523.2, "spin–orbit shift": -0.6, "PBE0-D3(BJ) zero-point energy": -7.8, "heating to 298 K": 0.2}, "PBE0-D3(BJ)_entropy_at_298_K_J_per_mol_K": 166, "ωB97M-V_Gibbs_energy_at_1_bar_kJ_per_mol": {"298 K": 465, "500 K": 430, "700 K": 394}, "D3(BJ)_dispersion's_part_of_PBE0's_value_kJ_per_mol": 3.1}, "the_broken_bond_in_PBE0-D3(BJ)": {"ligand": "NCO", "distances_Å": {"Y–N": 2.138}, "bond_order": 0.75, "relaxed_force_constant_N_per_m": 237, "ligand's_intrinsic_charge_e": -0.51, "ligand's_Bader_charge_e": -0.76, "electronic_energy_to_part_the_unrelaxed_fragments_kJ_per_mol": 513, "their_relaxation_afterwards_kJ_per_mol": {"the rest": -1, "the ligand": -1}}, "ceilings_on_the_rate": {"method": "A rough ceiling, as no path was searched: the equilibrium constant, times the rate at which the two products would rejoin if every collision of hard spheres 5 Å across did so, and at most kT/h. A barrier to rejoining, a change of spin or the need to line up makes the real rate lower, perhaps by powers of ten. It's the forward rate alone, in the high-pressure limit, so a small molecule at a reactor's pressure can be far slower, and a surface far faster. The rates aren't checked against measurements, and an error of 10 kJ/mol changes one 8-fold at 300 °C. The methods share their entropies, whose error can be tenfold too, and isn't in the spread.", "200 °C": {"log10_of_the_rate_per_s": {"ωB97M-V": -38.1, "PBE0-D3(BJ)": -36.9, "r²SCAN-D4": -36.4, "ωB97M(2)": -37.5, "CCSD(T)": -38.0}, "spread_across_methods_in_powers_of_ten": 1.7, "in_ωB97M-V": {"set_by": "the products' parting", "ΔH_kJ_per_mol": 513, "log10_of_the_prefactor_of_exp(−ΔH/RT)_per_s": 18.6}}, "300 °C": {"log10_of_the_rate_per_s": {"ωB97M-V": -28.2, "PBE0-D3(BJ)": -27.1, "r²SCAN-D4": -26.8, "ωB97M(2)": -27.7, "CCSD(T)": -28.0}, "spread_across_methods_in_powers_of_ten": 1.4, "in_ωB97M-V": {"set_by": "the products' parting", "ΔH_kJ_per_mol": 513, "log10_of_the_prefactor_of_exp(−ΔH/RT)_per_s": 18.5}}, "400 °C": {"log10_of_the_rate_per_s": {"ωB97M-V": -21.2, "PBE0-D3(BJ)": -20.3, "r²SCAN-D4": -20.0, "ωB97M(2)": -20.7, "CCSD(T)": -21.1}, "spread_across_methods_in_powers_of_ten": 1.2, "in_ωB97M-V": {"set_by": "the products' parting", "ΔH_kJ_per_mol": 512, "log10_of_the_prefactor_of_exp(−ΔH/RT)_per_s": 18.5}}}, "species": [{"species": "Y(NCO)3", "name": "tris(isocyanato)yttrium", "formula": "C3N3O3Y", "spin": "singlet", "starts_relaxed": {"by the learned potential": 32, "by DFT, until clearly higher": 1}, "in_PBE0-D3(BJ)": {"bonds_to_the_centre": [{"ligand": "NCO", "count": 3, "distances_Å": {"Y–N": 2.138}, "bond_order": 0.75, "relaxed_force_constant_N_per_m": 237, "ligand's_intrinsic_charge_e": -0.51}], "angles_degrees": {"N–Y–N": [120]}, "centre's_charge_e": {"intrinsic": 1.54, "Bader": 2.28}, "dipole_moment_D": 0.01, "highest_filled_level_eV": -8.52, "orbital_gap_eV": 5.8, "zero_point_energy_kJ_per_mol": 102.2, "entropy_at_298_K_J_per_mol_K": 450, "strongest_harmonic_infrared_bands_[cm⁻¹,km/mol]": [[391, 492], [660, 76], [670, 75], [1435, 250], [2312, 6022]], "atoms_Å": "Y 0.000 0.000 0.000; O 4.196 -0.255 -1.628; C 3.108 -0.190 -1.211; N 1.987 -0.123 -0.779; O -2.121 3.975 0.157; C -1.569 2.947 0.119; N -1.000 1.888 0.080; O -2.073 -3.720 1.478; C -1.538 -2.756 1.096; N -0.985 -1.763 0.702"}}, {"species": "Y(NCO)2", "name": "bis(isocyanato)yttrium", "formula": "C2N2O2Y", "spin": "doublet", "⟨S²⟩_in_ωB97M-V": 0.75, "starts_relaxed": {"by the learned potential": 32, "by DFT, until clearly higher": 5}, "in_PBE0-D3(BJ)": {"bonds_to_the_centre": [{"ligand": "NCO", "count": 2, "distances_Å": {"Y–N": 2.118}, "bond_order": 0.81, "relaxed_force_constant_N_per_m": 242, "ligand's_intrinsic_charge_e": -0.49}], "angles_degrees": {"N–Y–N": [122]}, "centre's_charge_e": {"intrinsic": 0.98, "Bader": 1.54}, "centre's_intrinsic_spin_population": 1.0, "dipole_moment_D": 4.0, "highest_filled_level_eV": -4.99, "orbital_gap_eV": 2.54, "zero_point_energy_kJ_per_mol": 67.6, "entropy_at_298_K_J_per_mol_K": 385, "strongest_harmonic_infrared_bands_[cm⁻¹,km/mol]": [[382, 175], [662, 65], [1435, 119], [2309, 2845], [2338, 1287]], "atoms_Å": "Y 0.000 0.000 0.000; O 3.730 0.806 2.351; C 2.784 0.554 1.716; N 1.812 0.289 1.058; O -3.415 2.808 0.737; C -2.557 2.051 0.510; N -1.676 1.267 0.270"}}, {"species": "NCO", "name": "the neutral radical of the isocyanato ligand", "formula": "CNO", "smiles": "[N]=C=O", "spin": "doublet", "⟨S²⟩_in_ωB97M-V": 0.764}], "run_times": ["search over shapes, conformers and spins, with the learned potential OrbMol-v2, 3 runs (3 to 10 atoms): 10 to 54 s each on 4 vCPUs (AMD EPYC).", "PBE0-D3(BJ) relaxations and vibrations, in the DFT code (10 atoms): 184 s on 8 vCPUs (AMD EPYC).", "single points in four functionals, with PBE0's charges and bond orders, in the DFT code (10 atoms): 104 s on 8 vCPUs (AMD EPYC).", "PBE0-D3(BJ) relaxations and vibrations, in the DFT code, 2 runs (3 to 7 atoms): 67 to 1,631 s each on 4 vCPUs (AMD EPYC, Intel Xeon).", "single points in four functionals, with PBE0's charges and bond orders, in the DFT code, 2 runs (3 to 7 atoms): 20 to 211 s each on 4 vCPUs (AMD EPYC).", "PBE0 single points without and with spin–orbit coupling, in the DFT code, 3 runs (3 to 10 atoms): 14 to 113 s each on 4 vCPUs (AMD EPYC).", "CCSD(T) in a triple-zeta basis, and MP2 in a quadruple-zeta one, in the DFT code, 2 runs (7 to 10 atoms): 193 to 246 s each on 16 vCPUs (AMD EPYC, Intel Xeon).", "CCSD(T) in a triple-zeta basis, and MP2 in a quadruple-zeta one, in the DFT code (3 atoms): 20 s on 4 vCPUs (AMD EPYC).", "PBE0-D3(BJ) single points of the two unrelaxed fragments, in the DFT code (7 atoms): 26 s on 4 vCPUs (AMD EPYC)."]}